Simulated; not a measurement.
{"formula": "La2Sb", "space_group": "I4/mmm", "property": "core-level shift in X-ray photoemission", "of": {"line": "Sb 3d", "reference": "antimony, in space group 166"}, "method": {"name": "r²SCAN without spin–orbit coupling, with a core electron lifted to the Fermi level on one atom in a supercell of 54 atoms, and the valence electrons relaxed (ΔSCF). Our own script subtracts the reference crystal's result", "program": "VASP 6.6.1", "known_error": "Our only tests on magnets were ten lines of Fe, Co, Ni, NiO, Co₃Sn₂S₂, CuBi₂O₄ and VN (to which r²SCAN gives moments), of which divalent Cu's lay 1.5 eV below the measured one, and the others from 0.7 below to 0.4 above, while in ionic oxides without moments most lines were about 1 eV too high."}, "notes": ["A positive shift is a higher binding energy than the reference's. The initial-state part is from the level's depth in the ground state, and the screening part is positive where the hole is screened less well than in the reference. Satellites, vibrations and surfaces are left out.", "The level's depth is from the crystal's own cell, and the screening part from two runs of the supercell with the same settings, with the hole and without. There the hole's atom is a species of its own, and the others may have softer PAW files.", "The reference was calculated at its measured structure."], "caution": "The crystal's structure or ground state is in some doubt; see the notes after the results.", "values": {"binding_energy_from_the_fermi_level_eV": 527.43, "binding_energy_shift_eV": -0.77, "initial_state_part_eV": -1.0, "screening_part_eV": 0.23, "counted_from": "the Fermi level", "reference_counted_from": "the Fermi level"}, "structure": {"cell": {"a": 4.602, "c": 18.406}, "sites": [["La", "4c", 0, 0.5, 0], ["La", "4e", 0, 0, 0.1813], ["Sb", "4e", 0, 0, 0.3637]], "relaxed_in": "r²SCAN+rVV10", "starting_structure": "a measured one from the Crystallography Open Database"}, "ground_state": {"method": "r²SCAN+rVV10", "program": "our DFT code", "energy_above_hull_meV_per_atom": 0, "magnetic_order": "ferromagnetic", "kind_of_order_is_decided_in_this_method": false}, "notes_on_the_results": {"notes": ["The spins were started in the crystal's ferromagnetic order. The reference, antimony, is calculated with no moments allowed, so any shift includes what the moments themselves do.", "The remaining notes are on the crystal's structure and ground state.", "The magnetic order is undecided, since the lowest states are too close to rank with confidence. DFT often gives a metal weak moments that the real one lacks, so this one's may not be real."]}, "run_times": {"this_property": ["VASP, r²SCAN ground state with its core levels, 2 runs: 48 s (2 atoms, 3,584 k-points) and 37 min (6 atoms, 512 k-points, spin-polarised) on 16 vCPUs (AMD EPYC).", "VASP, r²SCAN ΔSCF core-level binding energy from a ground state and a core-hole run, 2 runs: 2.2 min (32 atoms, 3×3×3 k-mesh) and 6.8 h (54 atoms, 16 k-points, spin-polarised) on 16 vCPUs (AMD EPYC).", "Together these used 119 vCPU-hours.", "Its runs, timed or not, include those on its reference."]}}